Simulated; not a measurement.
{"formula": "K2CuMnS4", "space_group": "Fddd", "property": "relaxed structure and formation energy", "method": {"name": "r²SCAN", "program": "dft", "known_error": "On compounds other than oxides and halides in our tests, it missed measured formation enthalpies by 0.06 eV per atom and volumes by 1.6% on average. Its competing phases and elements may have used any of our builds. Put on one zero, their energies agreed within 0.13 meV per atom in nine of ten, but about one magnetic run in fifty ended in another state."}, "notes": ["A learned potential took the relaxation's first steps, and DFT finished it. No distortion of lower symmetry was looked for, except any that an order of spins or orbitals brings, so the crystal may be unstable against one.", "The hull is built from a list of measured and predicted phases of these elements, in the same method. Most of those were relaxed by a learned potential and then loosely by DFT, which in a few left the potential's cell as it was.", "In our tests the cohesive energies of 22 transition metals missed by 0.4 eV per atom on average, and a compound carries its elements' errors in proportion.", "The formation energy is relative to bcc K, fcc Cu, antiferromagnetic δ-Mn (lower in r²SCAN than its usual form) and orthorhombic S₈.", "Our list of phases has no other structure of this formula, so none was compared.", "r²SCAN can choose the wrong magnetic order, or give one to a crystal that really has none."], "caution": "Some of these results are doubtful; see the notes after them.", "values": {"formation_energy_eV_per_atom": -0.945, "energy_above_hull_meV_per_atom": 17, "cohesive_energy_eV_per_atom": 3.52, "band_gap_eV": 0.43, "gap_is_direct": false, "least_direct_gap_eV": 0.64, "density_g_per_cm3": 2.78, "volume_Å3_per_atom": 24.26, "magnetic_order": "ferromagnetic", "kind_of_order_is_decided_in_this_method": true, "net_moment_μB_per_formula_unit": 2.0, "dimensions_of_bonding": 3, "is_polar": false, "nearest_neighbours_Å": {"Mn–S": 2.13, "Cu–S": 2.28, "K–S": 3.3}, "neighbours": {"K": "8 S (4 at 3.30, 2 at 3.38 and 2 at 3.49 Å)", "Cu": "4 S at 2.28 Å and 2 Mn at 2.75 Å [CuS₄ tetrahedron, angles 98 to 116°]", "Mn": "4 S at 2.13 Å and 2 Cu at 2.75 Å [MnS₄ tetrahedron]", "S": "1 Mn at 2.13 Å, 1 Cu at 2.28 Å (Mn–S–Cu 77°) and 4 K (2 at 3.30, 1 at 3.38 and 1 at 3.49 Å)"}, "shortest_distances_of_other_pairs_Å": {"K–Cu": 3.8, "K–Mn": 3.8}, "lowest_mixture_of_other_formulas": [{"formula": "K2S3", "space_group": "Cmc2_1", "share_of_atoms": 0.338, "formation_energy_eV_per_atom": -0.955, "structure_is_from": "the Materials Project"}, {"formula": "K2Mn3S4", "space_group": "P2/c", "share_of_atoms": 0.274, "formation_energy_eV_per_atom": -1.301, "structure_is_from": "the Materials Project"}, {"formula": "KCu2S2", "space_group": "I4/mmm", "share_of_atoms": 0.27, "formation_energy_eV_per_atom": -0.7, "structure_is_from": "the Materials Project"}, {"formula": "CuMn2S4", "space_group": "Fd-3m", "share_of_atoms": 0.118, "formation_energy_eV_per_atom": -0.788, "structure_is_by_analogy": true}], "energy_above_that_mixture_meV_per_atom": 17}, "structure": {"origin_choice": 2, "cell": {"a": 5.493, "b": 12.764, "c": 22.145}, "sites": [["K", "16g", 0.125, 0.125, 0.4441], ["Cu", "8a", 0.125, 0.125, 0.125], ["Mn", "8b", 0.125, 0.125, 0.625], ["S", "32h", 0.1035, 0.2791, 0.9298]], "relaxed_in": "r²SCAN", "before_relaxation": {"source": "a calculated one from the Open Quantum Materials Database", "space_group": "Fddd", "origin_choice": 2, "cell": {"a": 5.502, "b": 12.755, "c": 22.331}, "sites": [["K", "16g", 0.125, 0.125, 0.4461], ["Cu", "8a", 0.125, 0.125, 0.125], ["Mn", "8b", 0.125, 0.125, 0.625], ["S", "32h", 0.1023, 0.2778, 0.9295]]}}, "notes_on_the_results": {"notes": ["Through its 4 S, Cu shares edges with 2 Mn. Through its 4 S, Mn shares edges with 2 Cu. That count leaves out K.", "The relaxed crystal is itself among the listed phases, one from OQMD.", "The band gap is indirect, from a point near k = (0.5, 0.05, 0.02) to a point near k = (0.1, 1, 1). Both edges of the gap belong to the majority spin. The least direct gap within one spin lies at a point near k = (0.56, 0.02, 0.03). Here k is in the reciprocal axes of the conventional cell.", "Without a U, the gap in r²SCAN of a compound with moments on an open d shell can be several times too narrow."]}, "run_times": {"relaxation_and_ground_state": ["The learned potential PET-OMat, first guess at the structure, which DFT may not use (16 atoms): 11 s on 4 vCPUs (AMD EPYC).", "r²SCAN single point, 5 runs (16 atoms): from 24 s (48 k-points, light settings) to 58 s (48 k-points, spin-polarised, light settings) on 4 vCPUs (Intel Xeon), summing to 3.4 min.", "r²SCAN single point, 13 runs (spin-polarised): from 17 s (16 atoms, 96 k-points, light settings) to 68 s (32 atoms, 48 k-points, light settings) on 16 vCPUs, summing to 6.8 min.", "r²SCAN relaxation (16 atoms, 81 k-points, spin-polarised, 4 steps): 29 s on 16 vCPUs (Intel Xeon).", "r²SCAN single point with band energies, 4 runs (16 atoms, 160 k-points, spin-polarised): from 29 s (bands at 30 k-points) to 43 s (bands at 75 k-points) on 16 vCPUs, summing to 2.3 min.", "Together these used 2.8 vCPU-hours."]}}